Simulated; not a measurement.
{"property": "migration barrier of a dopant or an impurity", "host": "ZrN", "host_structure": "rock-salt", "guest": "Ni", "defect": "Ni on a site of Zr, paired with a vacancy of Zr", "definition": "The highest point of the lowest path that was found on which the guest can travel without end in at least one direction, counted from the defect's lowest form (a form is a relaxed local minimum). As for diffusion in equilibrium, the path needn't pass through that form, though a guest that starts there has to get out of it first. Only paths on which the vacancy stays within 4.6 Å of the guest's site count, so the path has any way that the vacancy needs round the guest as well as their exchange. At most one host atom may be on a site of another element, and it has to stay near the guest. It leaves out the energy to form the vacancy.", "method": "Plane-wave PAW DFT in our DFT code, on the host's r²SCAN lattice, with the supercell fixed and all atoms free. Forms were relaxed from many starts and joined by climbing-image elastic bands, in r²SCAN at 420 eV, in 128 sites with 2×2×2 k-points. In all it took 19 relaxations and 51 bands in r²SCAN. r²SCAN's barrier is from single points on the deciding structures, at 520 eV with 4×4×4 k-points. It has no spin polarisation. There is no zero-point, thermal, spin–orbit or added dispersion term.", "known_errors": "r²SCAN missed 10 measured activation energies of solutes in Cu and Al by 0.23 eV on average (at worst 0.56 too low). No other host was checked. The search can miss a lower form or path. A second one, with other random starts and twice the effort, moved 3 of 97 barriers by over 0.1 eV. VASP, on the same structures, came within 0.02 eV of 18 r²SCAN barriers of closed-shell defects in hosts with a gap, on average, and 0.11 at worst.", "migration_barrier_eV": {"r2SCAN": 2.63}, "r2SCAN_barrier_is_for_travel": "in all three dimensions", "highest_hop_in_which_the_guest_moves": {"top_over_the_lowest_form_eV": {"r2SCAN": 2.63}, "top_over_its_own_lower_end_in_r2SCAN_as_relaxed_eV": 2.61}, "directions": {"about": "These are r²SCAN's as relaxed, and those by extent count from form A. Directions and planes are in the conventional cell, and stand for their equivalents, which together may span more dimensions than one path does. All but the lowest had a lighter search, and so are upper bounds.", "r2SCAN_barriers_by_extent_of_travel_eV": {"in all three dimensions": 2.63}}, "path": {"about": "Structures and energies here are r²SCAN's as relaxed, before the final single points, and energies count from form A. A letter stands for all of a form's copies by symmetry, and a hop may be taken either way. Up to five of the lowest forms are listed, with those on the path. Other atoms than those named may lie well off their sites.", "forms": {"A": {"r2SCAN_energy_eV": 0.0, "is": "Ni 0.8 Å from a site of Zr, with a site of Zr empty 4.6 Å from its own. Nearest to the guest are 3 N at 1.96 to 2.10 Å."}, "B": {"r2SCAN_energy_eV": 0.02, "is": "Ni between the sites, which leaves two sites empty, 3.2 Å apart. Nearest to the guest are 2 N at 1.85 Å."}, "C": {"r2SCAN_energy_eV": 0.39, "is": "Ni 0.8 Å from a site of Zr, with a site of Zr empty 3.2 Å from its own. Nearest to the guest are 3 N at 1.95 to 2.07 Å."}, "D": {"r2SCAN_energy_eV": 0.42, "is": "Ni 0.8 Å from a site of Zr, with a site of Zr empty 3.2 Å from its own. Nearest to the guest are 2 N at 1.91 to 1.96 Å."}, "E": {"r2SCAN_energy_eV": 0.53, "is": "Ni 0.8 Å from a site of Zr, with a site of Zr empty 3.2 Å from its own. Nearest to the guest are 3 N at 1.99 to 2.02 Å."}, "F": {"r2SCAN_energy_eV": 2.37, "is": "Ni 0.9 Å from a site of Zr, with a site of Zr empty 3.2 Å from its own. Nearest to the guest are 3 N at 1.99 to 2.00 Å."}}, "hops": [{"hop": 1, "between": ["B", "F"], "largest_moves": "Ni by 1.9 Å and Zr by 1.8 Å", "r2SCAN_energies_along_it_eV": [0.02, 0.18, 0.39, 0.39, 0.93, 1.93, 2.63, 2.5, 2.47, 2.37], "is_the_highest": true}, {"hop": 2, "between": ["B", "B"], "largest_moves": "Ni by 0.9 Å", "r2SCAN_energies_along_it_eV": [0.02, 0.07, 0.11, 0.07, 0.03]}], "a_sequence_of_hops_that_repeats": [1, 1, 2], "at_the_highest_saddle": "Nearest to the guest are 3 N at 1.96 to 2.02 Å.", "r2SCAN_top_of_the_lowest_path_found_that_passes_through_A_as_relaxed_eV": 4.43}, "r2SCAN_as_relaxed_by_sites_in_the_supercell_eV": {"128": 2.63}, "structures": {"about": "The cells are the host's r²SCAN ones. The atoms are those within 4.5 Å of the guest, in Å from it, as r²SCAN relaxed them. The saddle needn't lie beside the lowest form.", "space_group": "Fm-3m (225)", "conventional_cell_ang": [[4.586, 0.0, 0.0], [0.0, 4.586, 0.0], [0.0, 0.0, 4.586]], "supercell_ang": [[0.0, 9.172, 9.172], [9.172, 0.0, 9.172], [9.172, 9.172, 0.0]], "lowest_form": ["Ni 0.00 0.00 0.00", "N -0.55 -1.86 -0.28", "N 1.87 0.56 -0.27", "N -0.52 0.53 1.96", "Zr 1.78 -1.78 -0.28", "Zr -0.52 -1.69 2.04", "Zr 1.69 0.53 2.04", "N -0.55 0.56 -2.66", "N -2.93 0.54 -0.28", "N -0.54 2.93 -0.28", "Zr -0.52 -1.69 -2.52", "Zr 1.71 0.53 -2.52", "N 1.78 -1.77 2.03", "Zr -2.80 -1.71 -0.28", "Zr 1.71 2.80 -0.28", "Zr -2.72 0.53 2.01", "Zr -0.52 2.73 2.01", "N 1.77 -1.77 -2.56", "Zr -2.77 0.53 -2.52", "Zr -0.53 2.78 -2.52", "N -2.80 -1.75 2.01", "N 1.76 2.81 2.01", "Zr -2.77 2.78 -0.28", "Zr -0.52 -4.09 -0.26", "Zr 4.10 0.53 -0.26", "N -2.81 -1.75 -2.56", "N 1.76 2.82 -2.56", "N 1.77 -4.05 -0.28", "N 4.06 -1.76 -0.28", "N -2.81 2.82 2.01"], "highest_saddle": ["Ni 0.00 0.00 0.00", "N -0.40 0.52 1.85", "N -0.40 -1.87 -0.55", "N 1.82 0.55 -0.68", "Zr -0.40 -1.82 1.79", "Zr 1.88 0.57 1.69", "Zr 1.89 -1.79 -0.54", "N -2.77 0.53 -0.54", "Zr 0.26 2.16 -1.87", "N -0.37 0.45 -2.93", "N -0.61 3.04 -0.32", "N 1.91 -1.79 1.77", "Zr -2.65 0.51 1.71", "Zr -2.64 -1.73 -0.53", "Zr -0.36 2.78 1.76", "Zr -0.40 -1.79 -2.81", "Zr 2.05 0.36 -2.93", "N -2.67 -1.79 1.76", "N 1.89 2.80 1.85", "N 1.90 -1.84 -2.83", "Zr -2.65 0.54 -2.79", "Zr -2.74 2.78 -0.53", "Zr -0.37 0.50 4.09", "Zr -0.38 -4.11 -0.52", "Zr 4.14 0.57 -0.54", "N -2.68 2.80 1.77", "N -2.67 -1.77 -2.82", "N -0.38 -1.81 4.06", "N 1.91 0.50 4.01", "N -0.39 -4.09 1.78", "N 1.98 2.77 -2.91"]}, "warnings_in_any_run_including_those_set_aside": {"cutoff_below_recommended": "The cutoff of 420 eV is below the recommended 500 eV.", "neb_end_point": "The last end point has a residual force of 0.104 eV/Å, so the barrier from this end point is underestimated.", "barrier_in_doubt": "The path is highest at an end point, so it has no barrier, to the accuracy of force_tolerance."}, "run_times": ["a stretch of the search, which is many r²SCAN relaxations and elastic bands, in our DFT code, 7 runs (127 atoms): 643 to 6,499 s each on 16 vCPUs (AMD EPYC).", "r²SCAN single point, at the higher cutoff and on the finer mesh, in our DFT code, 5 runs (127 atoms): 376 to 456 s each on 16 vCPUs (AMD EPYC)."]}